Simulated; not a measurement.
{"property": "binding of a point defect to a dislocation", "host": "Ge", "host_structure": "diamond-cubic", "dislocation": "90° Shockley partial", "burgers_vector": "1/6⟨112⟩, 2.32 Å long", "line": "⟨110⟩", "glide_plane": "{111}", "form": "glide set, with the single-period reconstruction, which in r²SCAN lies 0.05 eV/Å above the lowest form found", "defect": "Ga in place of Ge", "series": ["Substitutes for Ge, and its vacancy, at the 90° Shockley partial (single period) in Ge, by defect", "Ga in place of Ge at the dislocations of Ge, by dislocation", "Substitutional Ga at the 90° Shockley partial (single period) in diamond-cubic elements, by host"], "definition": "The defect's energy in the perfect crystal less that at its best place found at the core, each over the same cell without it, so that a positive value means attraction. The defect is defined by the atoms added and removed, and may take any shape. The main value has the Fermi level at the middle of each method's own gap, and on each side the charge that HSE06 makes stable there, among those found. The cores' own bands keep their filling.", "cell": "A periodic cell of 576 atoms, 16.1 Å long along the line, has two straight dislocations of opposite sign, joined by a ribbon of intrinsic stacking fault. Each lies 20 Å from the nearest other, and the cell was strained to cancel its mean stress, except along the line. One dislocation takes the defect.", "method": "Plane-wave PAW DFT in our DFT code, at 0 K, with no vibrations or spin–orbit coupling. Every run has a cutoff of 330 eV (the middle of its fade, and below the program's default for many elements), with our DFT code's larger frozen core for Ge, and Gaussian smearing of 0.01 eV. r²SCAN relaxed the structures, at its own lattice. The values in HSE06 and a dielectric-dependent r²SCAN hybrid (5.6% exact exchange, which is 1/ε∞ in r²SCAN) are single points on those. Each supercell's energy follows our DFT code's search for lower electronic states, magnetic ones included. The reference is a perfect supercell of 576 atoms with the same length along the line. Forces are under 0.02 eV/Å, at the k-point (¼, ¼, ¼). Charged cells have Kumagai and Oba's correction, with r²SCAN's static permittivity (a mean of 17.7), and the two cells are aligned by the potential at the atoms farthest from the cores. A charge counts only where our own test finds its carriers bound to the defect, and not spread through the cell or along a core. A carrier that only a hybrid's own relaxation would trap is missed.", "search": "At the core the learned potential PET-MAD made 66 relaxations, from unlike sites and from random leaps. At each charge of the main search another learned potential relaxed 46 starts. DFT relaxed 12 structures: the lowest of those and some sites picked for their strain or bonding, and at other charges its own lowest and some with a bond opened. The perfect crystal was searched likewise, with 3 in DFT.", "known_errors": "This kind of calculation missed its small check against measurements. In Si, r²SCAN binds neutral O 44% and neutral B 90% more strongly than measured, and neutral Au 53% more weakly, though measurements average over sites. A weaker check of sites, mostly against images of nitride alloys, passed with 9 of 10: in eight cases in GaN, AlN and diamond (four from one experiment) r²SCAN puts the solute on the observed side of the core, as its size alone would, and in GaN it picks the dislocation that gathers more Al, but not the one that gathers more Mg. Binding energies in other hosts, and the charge levels, are unchecked. In 15 repeats, a cell with 1.8 times the atoms changed r²SCAN's binding by 0.025 eV (3%) on average, and by up to 0.08 eV (20%) for a charged dopant in GaAs. In 5, a longer line changed it by 0.016 eV (1%) on average. In 29 random cases, two searches from different seeds, one twice as wide and neither with exchanges of atoms, gave main values within 0.05 eV in 25. For a vacancy and an interstitial in SiC they differed by 0.6 and 0.7 eV (19 and 66%). In 6 cases the energy at some charge differed by over 0.1 eV, so the other charges and the levels are less sure. On 67 bindings in 14 semiconductors, r²SCAN in VASP differed by 0.024 eV (2%) on average, and at most by 0.18 eV (43%), for Cu in InP. That leaves out five in which VASP ended in another spin state, and those in which it gave no value. In 58 tests of r²SCAN, PBEsol and RPBE on small cells, these settings gave forces within 0.5% of those at 600 eV with the default cores.", "doubts": ["Some of these results are doubtful; see the notes after them."], "charge": {"at_the_core": -1, "in_the_perfect_crystal": -1}, "binding_energy_eV": {"r²SCAN": 0.22, "HSE06": 0.25, "dielectric-dependent r²SCAN hybrid": 0.23}, "agreement": "All find attraction. They span 0.03 eV, or 13% of their mean size.", "by_charge": {"+1": {"r²SCAN at the core": "leaves holes in a band", "r²SCAN in the perfect crystal": "leaves holes in a band"}, "0": {"r²SCAN at the core": "leaves holes in a band", "r²SCAN in the perfect crystal": "leaves holes in a band"}, "−1": {"r²SCAN at the core": "4 Ge at 2.45–2.53 Å, 0.0 μB", "r²SCAN in the perfect crystal": "4 Ge at 2.43 Å, 0.0 μB", "binding_eV": {"r²SCAN": 0.22, "HSE06": 0.25}}}, "charge_levels": {"about": "Transitions between the charges that count, in eV above the perfect crystal's valence edge, so with no shallow, hydrogen-like ones. HSE06 has only the charges that r²SCAN makes stable in or near its gap, at the core or in the crystal. The core's are given only within the window in which the clean core stays neutral, as judged by the clean array's bands and by opening a bond to trap two carriers.", "r²SCAN": {"crystal's_gap": 0.34, "in_the_perfect_crystal": "none found", "window": [0.02, 0.25], "at_the_core": "none found", "binding_eV_with_the_Fermi_level_at_the_window's_ends": [0.22, 0.22]}, "HSE06": {"crystal's_gap": 0.77, "in_the_perfect_crystal": "none found", "window": [0.04, 0.61], "at_the_core": "none found", "binding_eV_with_the_Fermi_level_at_the_window's_ends": [0.25, 0.25]}}, "by_place": {"about": "r²SCAN's binding at each unlike place that it relaxed, with the charge −1 there and in the perfect crystal.", "columns": ["x from the core's middle (Å)", "y", "the clean site's volume (% over the crystal's)", "nearest atoms", "binding (eV)"], "rows": [[0.7, 3.4, 7.0, "4 Ge at 2.45–2.53 Å", 0.22], [-2.0, 0.2, 1.7, "4 Ge at 2.39–2.51 Å", 0.11], [-1.0, -0.7, 0.8, "4 Ge at 2.39–2.55 Å", 0.06], [1.4, -0.7, -0.6, "4 Ge at 2.39–2.55 Å", 0.06], [10.1, 9.4, 0.1, "4 Ge at 2.43–2.44 Å", 0.01, "between the dislocations"], [-0.4, -4.0, -6.1, "4 Ge at 2.37–2.42 Å", -0.23]]}, "structures_in_r²SCAN": {"about": "Of the main states. Atoms are given in Å from the guest, with z along the line, and at the core y normal to {111}. The crystal's nearest neighbours are 2.46 Å apart. A Löwdin charge depends on its basis, and suits only a comparison of the two places.", "clean_core": {"period_ang": 4.02, "in_8.03_ang_of_line": {"rings_of_3_4_5_or_7_atoms": {"5": 2, "7": 6}, "atoms_without_their_four_usual_neighbours": {}}, "shortest_and_longest_bonds_ang": {"Ge–Ge": [2.4, 2.56]}, "least_and_greatest_bond_angle_deg": [96, 134]}, "at_the_core": {"ang_from_the_core's_middle": 3.5, "side": "away from the extra half-plane (stretched)", "clean_site's_Voronoi_volume_percent_over_the_crystal's": 7.0, "clean_site's_neighbours": {"Ge": 4}, "electron's_potential_energy_at_the_clean_site_over_the_far_atoms'_eV": -0.15, "nearest_atoms": "4 Ge at 2.45–2.53 Å", "ang_off_its_site": 0.01, "host_atoms_that_moved_over_0.3_bonds": 0, "Lowdin_charge_e": -0.1, "moment_added_to_the_cell_muB": 0.0, "charge_correction_eV": 0.04, "atoms": ["Ga 0.00 0.00 0.00", "Ge 1.29 -0.72 -1.95", "Ge -0.01 2.50 -0.02", "Ge 1.29 -0.74 2.01", "Ge -2.41 -0.74 -0.20", "Ge 1.71 -3.16 -1.62", "Ge 0.03 0.00 4.00", "Ge 0.03 0.00 -4.01", "Ge -3.61 0.11 1.80", "Ge -1.17 3.41 1.95", "Ge 3.61 0.15 -1.99", "Ge -1.17 3.41 -2.02", "Ge 2.30 3.44 -0.02", "Ge 3.60 0.15 2.04", "Ge -3.61 0.11 -2.18", "Ge 0.65 -4.14 0.47", "Ge -2.82 -3.18 -0.51", "Ge 1.70 -3.17 2.42"]}, "in_the_perfect_crystal": {"nearest_atoms": "4 Ge at 2.43 Å", "ang_off_its_site": 0.0, "host_atoms_that_moved_over_0.3_bonds": 0, "Lowdin_charge_e": -0.12, "moment_added_to_the_cell_muB": 0.0, "charge_correction_eV": 0.04, "atoms": ["Ga 0.00 0.00 0.00", "Ge 1.15 -0.81 1.98", "Ge 1.15 -0.81 -1.98", "Ge 0.00 2.43 0.00", "Ge -2.29 -0.81 0.00", "Ge 0.02 -0.01 4.01", "Ge 0.02 -0.01 -4.01", "Ge 1.17 -3.26 2.02", "Ge 3.46 -0.01 2.02", "Ge -1.15 3.29 1.99", "Ge -3.48 -0.01 1.99", "Ge -2.33 -3.26 0.00", "Ge 1.17 -3.26 -2.02", "Ge 2.30 3.29 0.00", "Ge 3.46 -0.01 -2.02", "Ge -3.48 -0.01 -1.99", "Ge -1.15 3.29 -1.99"]}}, "notes_on_the_results": {"doubts": ["Our DFT code warned of gap_may_close in HSE06 and the dielectric-dependent r²SCAN hybrid."]}, "run_times": ["r²SCAN relaxation of the host alone in the dipole's cell, with a search for lower electronic states, in our DFT code (576 atoms): 386 s on 32 vCPUs (AMD EPYC).", "a search of a defect's sites and shapes, with the learned potential PET-MAD, 2 runs (576 atoms): 139 to 149 s each on 16 vCPUs (Intel Xeon).", "r²SCAN relaxation of the defect in the dipole's cell, with a search for lower electronic states, in our DFT code, 12 runs (576 atoms): 28 to 53 s each on one H100.", "relaxations with a learned potential, and not DFT, 6 runs (576 atoms): 4 to 8 s each on one shared H100.", "HSE06 single point of the defect in the dipole's cell, with a search for lower electronic states, in our DFT code (576 atoms): 52 s on one H100.", "HSE06 single point of the host alone in the dipole's cell, with a search for lower electronic states, in our DFT code (576 atoms): 48 s on one H200.", "r²SCAN relaxation of carriers that the clean core traps, in the dipole's cell, with a search for lower electronic states, in our DFT code, 2 runs (576 atoms): 402 to 1,248 s each on 32 vCPUs (AMD EPYC).", "dielectric-dependent r²SCAN hybrid single point of the defect in the dipole's cell, with a search for lower electronic states, in our DFT code (576 atoms): 73 s on one H100.", "dielectric-dependent r²SCAN hybrid single point of the host alone in the dipole's cell, with a search for lower electronic states, in our DFT code (576 atoms): 57 s on one H200.", "r²SCAN relaxation of the host alone in the perfect supercell, with a search for lower electronic states, in our DFT code (576 atoms): 359 s on 32 vCPUs (AMD EPYC).", "r²SCAN relaxation of the defect in the perfect supercell, with a search for lower electronic states, in our DFT code, 3 runs (576 atoms): 361 to 497 s each on 32 vCPUs (AMD EPYC).", "HSE06 single point of the defect in the perfect supercell, with a search for lower electronic states, in our DFT code (576 atoms): 49 s on one H200.", "HSE06 single point of the host alone in the perfect supercell, with a search for lower electronic states, in our DFT code (576 atoms): 46 s on one H200.", "dielectric-dependent r²SCAN hybrid single point of the defect in the perfect supercell, with a search for lower electronic states, in our DFT code (576 atoms): 63 s on one H200.", "dielectric-dependent r²SCAN hybrid single point of the host alone in the perfect supercell, with a search for lower electronic states, in our DFT code (576 atoms): 62 s on one H200."]}